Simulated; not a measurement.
{"material": "PbHfO₃/Ba₀.₅Pb₀.₅SnO₃ on PbHfO₃(001)", "family": "junctions of perovskite oxides", "design": {"substrate": "PbHfO3", "face": "001", "first": "PbHfO3", "second": "Ba0.5Pb0.5SnO3"}, "junction": "PbHfO₃/Ba₀.₅Pb₀.₅SnO₃ on PbHfO₃(001)", "structure": "perovskite", "substrate": "PbHfO₃", "face": "(001)", "method": {"program": "dft", "version": "0.2.0 for most permittivities and relaxations of superlattices", "settings": "PAW at 520 eV. Each layer is relaxed in r²SCAN as a strained bulk crystal. Its band edges are those of a dielectric-dependent hybrid, which is PBE0 with its share of exact exchange set once to the inverse of the layer's electronic permittivity in r²SCAN. r²SCAN adds the shifts from a finer k-mesh and from spin–orbit coupling. The potentials at the atoms of an r²SCAN superlattice line up the two layers, whose middles are held while the interfaces relax, and the barriers are the mean of its two interfaces'."}, "check_against_measurements": {"summary": "The barrier for holes was compared with five measured junctions (Schafranek et al., 2011; Treske et al., 2015; Baniecki et al., 2017; Kim et al., 2019; Hoffmann et al., 2026), which are too few for a verdict. Two of the five are photoemission values that their authors think 0.3 and 0.4 eV too small, and two more junctions were left out since laboratories disagree. Its mean error was 0.58 eV in a value, more than the measured values' mean size of 0.34 eV, and 0.43 eV in a change between two junctions, which beats predicting no change (0.73 eV) only through one of the five. Two barriers calculated as 1.1 eV were measured as 0.16 and 0.30 eV, and one calculated as −0.54 eV as 0.15 eV. HSE06, which hadn't been chosen beforehand, did better on the same five, with 0.37 eV in a value and 0.16 eV in a change. The barrier for electrons did worse than predicting no change, with a mean error of 1.2 eV on six junctions, whose values were derived from valence offsets and gaps, or from tunnelling fits that their authors call underestimates (Kim et al., 2017 and 2019; Cho et al., 2021). Alloys and the gaps are unchecked.", "properties": {"barrier for holes": {"bar": "missed, with too few cases, an error in a change of 0.43 eV, against a bar of 0.35 and 0.73 for predicting no change, and an error in a value of 0.58 eV, against a bar of 0.17", "least_change_taken_as_resolved": "0.75 eV"}}, "failed": {"barrier for electrons": "an error in a change of 0.83 eV, against a bar of 0.13 and 0.27 for predicting no change"}}, "warnings": "An alloy is one small ordered cell, the interfaces are undoped, and the atoms don't vibrate. Whether a layer could be grown, or would relax its strain, separate or take another structure, is untested. Each bulk layer keeps a centre of inversion, so a ferroelectric is calculated unpolarised. The superlattice's free planes can polarise. In five junctions with a titanate, barring their moves in the plane changed the r²SCAN line-up by up to 0.05 eV. Relaxed in the DFT code's r²SCAN, eleven alloys' lattice constants lay from 0.1% below to 0.8% above the interpolated ones, so an alloy's strains can be out by that much. Two B cations in equal amounts are in rock-salt order, whose gap may be far from a random alloy's. The layers share an AO plane at one interface and a BO₂ plane at the other, and the barriers are the mean of the two. Those planes leave no charge even where the cations' valences differ, so any electron gas is left out.", "definitions": "The barrier for electrons is the second layer's conduction edge less the first's, and that for holes is the first's valence edge less the second's. Of the four methods, the last is the result, and the only one that the check against measurements speaks of. The substrate only sets the lattice in the plane. Strain is positive under tension, against a lattice that in an alloy is interpolated linearly between calculated ones.", "barriers_from_the_first_layer_into_the_second_eV": {"r²SCAN": {"electrons": -1.716, "holes": 0.533}, "HSE06": {"electrons": -1.748, "holes": 0.74}, "dielectric-dependent hybrid": {"electrons": -1.693, "holes": 0.869}, "that hybrid with spin–orbit coupling": {"electrons": -1.336, "holes": 0.869}}, "calculated_alignment": "staggered (type II)", "layers": [{"material": "PbHfO₃", "is_an_ordered_model_of_an_alloy": false, "strains_along_the_cell_vectors_in_the_plane_percent": [0.0, 0.0], "principal_strains_in_the_plane_percent": [0.0, 0.0], "strain_along_the_growth_percent": -0.1, "mean_bonds_A": {"Hf–O": 2.089}, "mean_B_O_B_angles_degrees": {"in the plane": 159.4, "across the plane": 159.1}, "electronic_permittivity_r2scan": 5.77, "share_of_exact_exchange": 0.173, "orbitals_of_the_edges_r2scan": {"valence": {"O 2p": 0.765, "Pb 6s": 0.226}, "conduction": {"O 2s": 0.151, "O 2p": 0.065, "Hf 5s": 0.009, "Hf 6s": 0.007, "Hf 5d": 0.074, "Pb 6p": 0.692}}, "gap_eV": {"r²SCAN": 3.124, "HSE06": 3.696, "dielectric-dependent hybrid": 3.843, "that hybrid with spin–orbit coupling": 3.484}, "structure_before_relaxing_A": {"symbols": ["O", "O", "O", "O", "O", "O", "O", "O", "O", "O", "O", "O", "Hf", "Hf", "Hf", "Hf", "Pb", "Pb", "Pb", "Pb"], "cell": [[5.814, 0.0, 0.0], [0.0, 5.814, 0.0], [0.0, 0.0, 8.222]], "positions": [[1.30815, 1.59885, -0.205556], [4.21515, 1.30815, 0.205556], [1.59885, 4.50585, -0.205556], [4.50585, 4.21515, 0.205556], [0.290692, 0.0, 2.0555], [2.616308, 2.907, 2.0555], [1.30815, 1.59885, 4.316556], [4.21515, 1.30815, 3.905444], [1.59885, 4.50585, 4.316556], [4.50585, 4.21515, 3.905444], [-0.290692, 0.0, 6.1665], [3.197692, 2.907, 6.1665], [0.0, 0.0, 0.0], [2.907, 2.907, 0.0], [0.0, 0.0, 4.111], [2.907, 2.907, 4.111], [2.907, 0.0, 2.0555], [0.0, 2.907, 2.0555], [2.907, 0.0, 6.1665], [0.0, 2.907, 6.1665]]}, "structure_after_relaxing_A": {"symbols": ["O", "O", "O", "O", "O", "O", "O", "O", "O", "O", "O", "O", "Hf", "Hf", "Hf", "Hf", "Pb", "Pb", "Pb", "Pb"], "cell": [[5.814, 0.0, 0.0], [0.0, 5.814, 0.0], [0.0, 0.0, 8.213996]], "positions": [[1.283316, 1.622323, 7.927614], [4.190316, 1.284677, 0.286381], [1.623684, 4.529323, 7.927614], [4.530684, 4.191677, 0.286381], [0.377226, 0.03562, 2.053499], [2.529774, 2.94262, 2.053499], [1.283316, 1.622323, 4.393379], [4.190316, 1.284677, 3.820616], [1.623684, 4.529323, 4.393379], [4.530684, 4.191677, 3.820616], [5.436774, -0.03562, 6.160497], [3.284226, 2.87138, 6.160497], [0.0, -0.0, 0.0], [2.907, 2.907, 0.0], [0.0, -0.0, 4.106998], [2.907, 2.907, 4.106998], [2.946276, -0.061024, 2.053499], [-0.039276, 2.845976, 2.053499], [2.867724, 0.061024, 6.160497], [0.039276, 2.968024, 6.160497]]}}, {"material": "Ba₀.₅Pb₀.₅SnO₃", "is_an_ordered_model_of_an_alloy": true, "strains_along_the_cell_vectors_in_the_plane_percent": [0.22, 0.22], "principal_strains_in_the_plane_percent": [0.22, 0.22], "strain_along_the_growth_percent": 0.17, "mean_bonds_A": {"Sn–O": 2.066}, "mean_B_O_B_angles_degrees": {"in the plane": 170.5, "across the plane": 165.6}, "electronic_permittivity_r2scan": 4.88, "share_of_exact_exchange": 0.205, "orbitals_of_the_edges_r2scan": {"valence": {"O 2p": 0.84, "Pb 6s": 0.146, "Pb 6p": 0.005}, "conduction": {"O 2s": 0.172, "O 2p": 0.172, "Sn 5s": 0.614, "Ba 6s": 0.011, "Pb 6s": 0.026}}, "gap_eV": {"r²SCAN": 1.941, "HSE06": 2.688, "dielectric-dependent hybrid": 3.019, "that hybrid with spin–orbit coupling": 3.017}, "structure_before_relaxing_A": {"symbols": ["O", "O", "O", "O", "O", "O", "O", "O", "O", "O", "O", "O", "Sn", "Sn", "Sn", "Sn", "Ba", "Pb", "Ba", "Pb"], "cell": [[5.814, 0.0, 0.0], [0.0, 5.814, 0.0], [0.0, 0.0, 8.19199]], "positions": [[1.30815, 1.59885, -0.204821], [4.21515, 1.30815, 0.204821], [1.59885, 4.50585, -0.204821], [4.50585, 4.21515, 0.204821], [0.29067, 0.0, 2.047998], [2.61633, 2.907, 2.047998], [1.30815, 1.59885, 4.300816], [4.21515, 1.30815, 3.891174], [1.59885, 4.50585, 4.300816], [4.50585, 4.21515, 3.891174], [-0.29067, 0.0, 6.143993], [3.19767, 2.907, 6.143993], [0.0, 0.0, 0.0], [2.907, 2.907, 0.0], [0.0, 0.0, 4.095995], [2.907, 2.907, 4.095995], [2.907, 0.0, 2.047998], [0.0, 2.907, 2.047998], [2.907, 0.0, 6.143993], [0.0, 2.907, 6.143993]]}, "structure_after_relaxing_A": {"symbols": ["O", "O", "O", "O", "O", "O", "O", "O", "O", "O", "O", "O", "Sn", "Sn", "Sn", "Sn", "Ba", "Pb", "Ba", "Pb"], "cell": [[5.814, 0.0, 0.0], [0.0, 5.814, 0.0], [0.0, 0.0, 8.217197]], "positions": [[1.357808, 1.549141, 8.05239], [4.268747, 1.361771, 0.004917], [1.545253, 4.452229, 8.21228], [4.456192, 4.264859, 0.164807], [0.117774, 0.229487, 2.054299], [2.672563, 2.795096, 2.054299], [1.357808, 1.549141, 4.273406], [4.268747, 1.361771, 4.103681], [1.545253, 4.452229, 4.113516], [4.456192, 4.264859, 3.943791], [5.696226, -0.229487, 6.162898], [3.141437, 3.018904, 6.162898], [0.0, 0.0, -0.0], [2.907, 2.907, -0.0], [0.0, -0.0, 4.108599], [2.907, 2.907, 4.108599], [2.936778, -0.030966, 2.054299], [0.132742, 2.769912, 2.054299], [2.877222, 0.030966, 6.162898], [-0.132742, 3.044088, 6.162898]]}}], "superlattice": {"thicknesses_A": {"Ba₀.₅Pb₀.₅SnO₃": 22.6, "PbHfO₃": 26.7}, "atoms_held": [1, 3, 6, 8, 11, 14, 17, 20, 23, 26, 29, 31, 34, 36, 39, 42, 45, 48, 51, 53, 56, 59, 63, 66, 70, 73, 76, 79, 82, 85, 89, 92, 95, 98, 102, 105, 108, 111, 115, 118], "structure_before_relaxing_A": {"symbols": ["O", "O", "O", "O", "O", "O", "O", "O", "O", "O", "O", "O", "O", "O", "O", "O", "O", "O", "O", "O", "O", "O", "O", "O", "O", "O", "O", "O", "O", "O", "O", "O", "O", "Sn", "Sn", "Sn", "Sn", "Sn", "Sn", "Sn", "Sn", "Sn", "Sn", "Sn", "Ba", "Ba", "Ba", "Pb", "Pb", "Pb", "Ba", "Ba", "Pb", "Pb", "Pb", "O", "O", "O", "O", "O", "O", "O", "O", "O", "O", "O", "O", "O", "O", "O", "O", "O", "O", "O", "O", "O", "O", "O", "O", "O", "O", "O", "O", "O", "O", "O", "O", "O", "O", "O", "O", "O", "O", "O", "Hf", "Hf", "Hf", "Hf", "Hf", "Hf", "Hf", "Hf", "Hf", "Hf", "Hf", "Hf", "Hf", "Pb", "Pb", "Pb", "Pb", "Pb", "Pb", "Pb", "Pb", "Pb", "Pb", "Pb", "Pb", "Pb"], "cell": [[5.814, 0.0, 0.0], [0.0, 5.814, 0.0], [0.0, 0.0, 49.292779]], "positions": [[1.357808, 1.549141, 49.127972], [1.357808, 1.549141, 8.05239], [1.357808, 1.549141, 16.269587], [4.268747, 1.361771, 8.222114], [4.268747, 1.361771, 16.439311], [1.545253, 4.452229, 49.287862], [1.545253, 4.452229, 8.21228], [1.545253, 4.452229, 16.429477], [4.456192, 4.264859, 8.382004], [4.456192, 4.264859, 16.599201], [0.117774, 0.229487, 2.054299], [0.117774, 0.229487, 10.271496], [0.117774, 0.229487, 18.488693], [2.672563, 2.795096, 2.054299], [2.672563, 2.795096, 10.271496], [2.672563, 2.795096, 18.488693], [1.357808, 1.549141, 4.273406], [1.357808, 1.549141, 12.490603], [1.357808, 1.549141, 20.7078], [4.268747, 1.361771, 4.103681], [4.268747, 1.361771, 12.320878], [4.268747, 1.361771, 20.538075], [1.545253, 4.452229, 4.113516], [1.545253, 4.452229, 12.330713], [1.545253, 4.452229, 20.54791], [4.456192, 4.264859, 3.943791], [4.456192, 4.264859, 12.160988], [4.456192, 4.264859, 20.378185], [5.696226, 5.584513, 6.162898], [5.696226, 5.584513, 14.380095], [3.141437, 3.018904, 6.162898], [3.141437, 3.018904, 14.380095], [3.141437, 3.018904, 22.597292], [0.0, 0.0, -0.0], [0.0, 0.0, 8.217197], [0.0, 0.0, 16.434394], [2.907, 2.907, 8.217197], [2.907, 2.907, 16.434394], [0.0, 0.0, 4.108599], [0.0, 0.0, 12.325796], [0.0, 0.0, 20.542993], [2.907, 2.907, 4.108599], [2.907, 2.907, 12.325796], [2.907, 2.907, 20.542993], [2.936778, 5.783034, 2.054299], [2.936778, 5.783034, 10.271496], [2.936778, 5.783034, 18.488693], [0.132742, 2.769912, 2.054299], [0.132742, 2.769912, 10.271496], [0.132742, 2.769912, 18.488693], [2.877222, 0.030966, 6.162898], [2.877222, 0.030966, 14.380095], [5.681258, 3.044088, 6.162898], [5.681258, 3.044088, 14.380095], [5.681258, 3.044088, 22.597292], [1.283316, 1.622323, 24.364409], [1.283316, 1.622323, 32.578405], [1.283316, 1.622323, 40.792401], [4.190316, 1.284677, 24.937172], [4.190316, 1.284677, 33.151168], [4.190316, 1.284677, 41.365164], [4.190316, 1.284677, 0.286381], [1.623684, 4.529323, 24.364409], [1.623684, 4.529323, 32.578405], [1.623684, 4.529323, 40.792401], [4.530684, 4.191677, 24.937172], [4.530684, 4.191677, 33.151168], [4.530684, 4.191677, 41.365164], [4.530684, 4.191677, 0.286381], [0.377226, 0.03562, 26.70429], [0.377226, 0.03562, 34.918286], [0.377226, 0.03562, 43.132282], [2.529774, 2.94262, 26.70429], [2.529774, 2.94262, 34.918286], [2.529774, 2.94262, 43.132282], [1.283316, 1.622323, 29.04417], [1.283316, 1.622323, 37.258166], [1.283316, 1.622323, 45.472162], [4.190316, 1.284677, 28.471407], [4.190316, 1.284677, 36.685403], [4.190316, 1.284677, 44.899399], [1.623684, 4.529323, 29.04417], [1.623684, 4.529323, 37.258166], [1.623684, 4.529323, 45.472162], [4.530684, 4.191677, 28.471407], [4.530684, 4.191677, 36.685403], [4.530684, 4.191677, 44.899399], [5.436774, 5.77838, 22.597292], [5.436774, 5.77838, 30.811288], [5.436774, 5.77838, 39.025284], [5.436774, 5.77838, 47.23928], [3.284226, 2.87138, 30.811288], [3.284226, 2.87138, 39.025284], [3.284226, 2.87138, 47.23928], [0.0, 0.0, 24.650791], [0.0, 0.0, 32.864787], [0.0, 0.0, 41.078783], [2.907, 2.907, 24.650791], [2.907, 2.907, 32.864787], [2.907, 2.907, 41.078783], [2.907, 2.907, 0.0], [0.0, 0.0, 28.757789], [0.0, 0.0, 36.971785], [0.0, 0.0, 45.185781], [2.907, 2.907, 28.757789], [2.907, 2.907, 36.971785], [2.907, 2.907, 45.185781], [2.946276, 5.752976, 26.70429], [2.946276, 5.752976, 34.918286], [2.946276, 5.752976, 43.132282], [5.774724, 2.845976, 26.70429], [5.774724, 2.845976, 34.918286], [5.774724, 2.845976, 43.132282], [2.867724, 0.061024, 22.597292], [2.867724, 0.061024, 30.811288], [2.867724, 0.061024, 39.025284], [2.867724, 0.061024, 47.23928], [0.039276, 2.968024, 30.811288], [0.039276, 2.968024, 39.025284], [0.039276, 2.968024, 47.23928]]}, "structure_after_relaxing_A": {"symbols": ["O", "O", "O", "O", "O", "O", "O", "O", "O", "O", "O", "O", "O", "O", "O", "O", "O", "O", "O", "O", "O", "O", "O", "O", "O", "O", "O", "O", "O", "O", "O", "O", "O", "Sn", "Sn", "Sn", "Sn", "Sn", "Sn", "Sn", "Sn", "Sn", "Sn", "Sn", "Ba", "Ba", "Ba", "Pb", "Pb", "Pb", "Ba", "Ba", "Pb", "Pb", "Pb", "O", "O", "O", "O", "O", "O", "O", "O", "O", "O", "O", "O", "O", "O", "O", "O", "O", "O", "O", "O", "O", "O", "O", "O", "O", "O", "O", "O", "O", "O", "O", "O", "O", "O", "O", "O", "O", "O", "O", "Hf", "Hf", "Hf", "Hf", "Hf", "Hf", "Hf", "Hf", "Hf", "Hf", "Hf", "Hf", "Hf", "Pb", "Pb", "Pb", "Pb", "Pb", "Pb", "Pb", "Pb", "Pb", "Pb", "Pb", "Pb", "Pb"], "cell": [[5.814, 0.0, 0.0], [0.0, 5.814, 0.0], [0.0, 0.0, 49.292779]], "positions": [[1.544935, 1.358708, 49.109825], [1.357808, 1.549141, 8.05239], [1.403375, 1.498983, 16.254131], [4.268747, 1.361771, 8.222114], [4.309844, 1.405893, 16.47964], [1.375251, 4.312282, 49.163082], [1.545253, 4.452229, 8.21228], [1.504503, 4.413449, 16.392127], [4.456192, 4.264859, 8.382004], [4.412782, 4.30348, 16.600827], [0.148496, 0.189143, 2.068394], [0.117774, 0.229487, 10.271496], [0.16376, 0.198553, 18.492237], [2.793181, 2.869093, 2.069701], [2.672563, 2.795096, 10.271496], [2.634935, 2.838975, 18.494457], [1.434825, 1.471791, 4.28472], [1.357808, 1.549141, 12.490603], [1.278557, 1.643491, 20.719292], [4.371162, 1.46902, 4.012655], [4.268747, 1.361771, 12.320878], [4.230819, 1.334427, 20.461699], [1.497925, 4.41537, 4.19609], [1.545253, 4.452229, 12.330713], [1.636236, 4.550206, 20.687041], [4.386847, 4.339897, 3.980746], [4.456192, 4.264859, 12.160988], [4.543573, 4.195847, 20.28773], [5.669289, 5.611562, 6.17181], [5.696226, 5.584513, 14.380095], [3.159722, 2.991213, 6.16488], [3.141437, 3.018904, 14.380095], [3.199792, 3.109436, 22.564307], [-0.007322, -0.01336, -0.009997], [0.0, 0.0, 8.217197], [0.002479, -0.004029, 16.434974], [2.907, 2.907, 8.217197], [2.893043, 2.908395, 16.4356], [0.006744, -0.01176, 4.118162], [0.0, 0.0, 12.325796], [-0.012544, 0.009149, 20.54685], [2.871078, 2.921446, 4.112986], [2.907, 2.907, 12.325796], [2.919958, 2.90167, 20.540973], [2.894554, 5.814567, 2.064803], [2.936778, 5.783034, 10.271496], [2.929564, 5.778953, 18.481798], [-0.136011, 2.690804, 2.117836], [0.132742, 2.769912, 10.271496], [0.067572, 2.760846, 18.465245], [2.884983, 0.029742, 6.165018], [2.877222, 0.030966, 14.380095], [5.676588, 3.0489, 6.171077], [5.681258, 3.044088, 14.380095], [5.735059, 3.01317, 22.499124], [1.274801, 1.646042, 24.396828], [1.283316, 1.622323, 32.578405], [1.272364, 1.624034, 40.796694], [4.200675, 1.29664, 24.807898], [4.190316, 1.284677, 33.151168], [4.178408, 1.27711, 41.34073], [4.500815, 1.593501, 0.200249], [1.706027, 4.605281, 24.460127], [1.623684, 4.529323, 32.578405], [1.606583, 4.517541, 40.806585], [4.569823, 4.170291, 24.875239], [4.530684, 4.191677, 33.151168], [4.514323, 4.201849, 41.346244], [4.245326, 4.500673, 0.092798], [0.364062, -0.069674, 26.687862], [0.377226, 0.03562, 34.918286], [0.313948, 0.12822, 43.139563], [2.608575, 3.050461, 26.687255], [2.529774, 2.94262, 34.918286], [2.539017, 2.82274, 43.130012], [1.314286, 1.605423, 29.018546], [1.283316, 1.622323, 37.258166], [1.208525, 1.680876, 45.396666], [4.231523, 1.321961, 28.50694], [4.190316, 1.284677, 36.685403], [4.130366, 1.22682, 44.949216], [1.647523, 4.543862, 29.007266], [1.623684, 4.529323, 37.258166], [1.66064, 4.569147, 45.408916], [4.550097, 4.188033, 28.476548], [4.530684, 4.191677, 36.685403], [4.55588, 4.152276, 45.008961], [5.585186, 5.643627, 22.571133], [5.472162, 5.710124, 30.804431], [5.436774, 5.77838, 39.025284], [5.499191, 5.99863, 47.246115], [3.286106, 2.973743, 30.809166], [3.284226, 2.87138, 39.025284], [3.192419, 2.741249, 47.233444], [-0.004153, 0.026129, 24.63943], [0.0, 0.0, 32.864787], [-0.007359, -0.017593, 41.067193], [2.879711, 2.867854, 24.63716], [2.907, 2.907, 32.864787], [2.920372, 2.923595, 41.071458], [2.894129, 2.945377, -0.006644], [-0.01901, 0.027467, 28.752492], [0.0, 0.0, 36.971785], [0.018389, -0.04825, 45.185046], [2.909282, 2.877077, 28.763847], [2.907, 2.907, 36.971785], [2.894368, 2.92549, 45.180371], [2.82978, 5.600657, 26.662236], [2.946276, 5.752976, 34.918286], [2.969637, 5.870662, 43.131438], [5.713817, 2.970522, 26.684197], [5.774724, 2.845976, 34.918286], [5.854222, 2.722759, 43.158723], [2.843403, -0.126012, 22.58551], [2.834768, -0.033764, 30.793953], [2.867724, 0.061024, 39.025284], [2.949004, 0.125899, 47.248288], [0.009056, 3.015682, 30.796502], [0.039276, 2.968024, 39.025284], [-0.030209, 2.733853, 47.29144]]}}, "run_times": ["r²SCAN relaxation of a strained layer in the DFT code, 4 runs (20 atoms): 37 to 100 s each on 16 vCPUs (AMD EPYC).", "r²SCAN bands and permittivity of a strained layer in the DFT code, 2 runs (20 atoms): 128 to 325 s each on 16 vCPUs (AMD EPYC, Intel Xeon).", "r²SCAN, HSE06, dielectric-dependent hybrid and spin–orbit levels of a strained layer in the DFT code, 2 runs (20 atoms): 195 to 275 s each on 16 vCPUs (AMD EPYC).", "r²SCAN relaxation of the superlattice (120 atoms): 394 s on 16 vCPUs (AMD EPYC)."]}